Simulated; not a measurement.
{"formula": "NiPt2Ag", "space_group": "R-3m", "property": "surface energy and work function", "of": {"face": "(1 0 -1 1)", "termination": "half a plane of Ni, with Pt at 0.61 Å beneath it as cut"}, "method": {"name": "r²SCAN on a slab", "program": "dft", "known_error": "In our r²SCAN tests on four faces of Fe and Ni, work functions were 0.25 to 1.0 eV too low, and Fe's mean surface energy matched measurement; other magnets' are untested."}, "notes": ["The slab was started in the crystal's magnetic order, and no other was tried at the face.", "The surface stress is rough: in our test on one face of a metal, it went from 0.8 to 1.9 N/m with the mesh and the thickness.", "The moments are sizes, for each element's outermost atoms, however deep those lie. Each is within a sphere whose radius is about 0.4 of its atom's shortest bond, so a change in that bond at the face changes the value by that alone.", "The cut leaves half of one plane on each side, and a face that ends in a whole plane can have very different values.", "The slab is bare and stoichiometric. A learned potential (PET-OMat) chose its cut and starting positions, from which r²SCAN relaxed it. A reconstruction may have been missed, and no other thickness was tried.", "The values leave out spin–orbit coupling.", "The remaining notes are on the crystal's structure and ground state.", "r²SCAN can give a metal moments that are too large, or that the real one lacks, and can choose the wrong order."], "structure": {"cell": {"a": 2.765, "c": 26.797}, "sites": [["Ni", "3a", 0, 0, 0], ["Pt", "6c", 0, 0, 0.2573], ["Ag", "3b", 0, 0, 0.5]], "relaxed_in": "r²SCAN", "starting_structure": "a calculated one from the Alexandria database", "slab": {"atoms": 40, "thickness_A": 11.9, "surface_cell": {"a": 2.76, "b": 17.94, "gamma": 90.0}}}, "values": {"surface_energy_J_per_m2": 1.76, "work_function_eV": 4.97, "tensile_surface_stress_averaged_over_directions_N_per_m": 1.9, "outer_atoms_move_out_from_slab_middle_A": {"Ni": -0.61}, "moment_within_spheres_of_topmost_atoms_μB": {"Ni": 1.02}, "their_moment_within_spheres_in_the_crystal_μB": {"Ni": 1.11}}, "ground_state": {"method": "r²SCAN", "program": "dft", "energy_above_hull_meV_per_atom": 20, "magnetic_order": "ferromagnetic"}, "notes_on_the_results": {"notes": ["The cut breaks 16.1 Pt–Pt (2.76 Å), 12.1 Ni–Pt (2.59 Å), 8.1 Ag–Ag (2.76 Å), 8.1 Ni–Ni (2.76 Å) and 8.1 Pt–Ag (2.91 Å) bonds per nm², for the two new faces together.", "Another cut of this face gives 1.68 J/m², as the mean of its two sides.", "Another cut of this face gives 1.66 J/m²."]}, "run_times": {"this_property": ["The learned potential PET-OMat, first guess at the structure, which DFT may not use (4 atoms): 9 s on 4 vCPUs (Intel Xeon).", "The learned potential PET-OMat, screening and relaxations of candidate slabs, 3 runs (at most 96 atoms): from 20 s (1 face) to 2.4 min (13 faces) on 16 vCPUs (AMD EPYC), summing to 3.4 min.", "r²SCAN relaxation in a fixed cell, 5 runs (spin-polarised, cell with vacuum): from 14 s (8 atoms, 196 k-points, 3 steps) to 4.8 min (40 atoms, 42 k-points, 4 steps) on 16 vCPUs (Intel Xeon), summing to 15 min.", "r²SCAN single point, 4 runs (spin-polarised): from 66 s (8 atoms, 400 k-points, cell with vacuum) to 3.0 min (4 atoms, 3,480 k-points) on 4 vCPUs (Intel Xeon), summing to 8.0 min.", "r²SCAN single point, 5 runs (spin-polarised): from 98 s (20 atoms, 120 k-points, cell with vacuum) to 7.1 min (40 atoms, 80 k-points, cell with vacuum) on 16 vCPUs (Intel Xeon), summing to 22 min.", "Together these used 11 vCPU-hours.", "These runs were for 5 cuts of its faces together."]}}